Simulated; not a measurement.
{"formula": "AgCoS2", "space_group": "R-3m", "property": "Seebeck coefficient against doping and temperature", "of": {"carriers": "holes"}, "method": {"name": "Boltzmann equation at a constant relaxation time, on HSE06's bands with spin–orbit coupling, as our own script fitted them to its levels and r²SCAN's", "program": "The DFT code and BoltzTraP2 26.3.1", "known_error": "In our tests on 16 doped crystals with gaps under 1 eV in r²SCAN, it missed 66 measured coefficients by 20 μV/K in the median, and nine in ten by under 70."}, "notes": ["BoltzTraP2 interpolated the bands from 428 k-points that symmetry leaves distinct, and misses further points near the edges by about 1 meV.", "Each mass is that of one parabolic band with as many holes and the same conductivity or Seebeck coefficient.", "The values without an axis are for grains of all orientations side by side.", "While one sign of carrier conducts, the coefficient depends on how the relaxation time changes with energy, and not on its length. The second set of values has scattering in proportion to the density of states, which in doped crystals missed measurements by more, nearly always falling short, and sometimes had the wrong sign.", "Doping only moves the Fermi level in the static crystal's bands, which is crude at 10²¹ per cm³. Phonon drag and polarons are left out, and whether the crystal can be so doped or so heated isn't calculated.", "The remaining notes are on the crystal's structure and ground state.", "r²SCAN puts Cu's and Ag's filled d levels too high, so such a compound's gap is typically 0.6 to 1.1 eV too narrow, and can close."], "caution": "Some of these results are doubtful; see the notes after them.", "values": {"net_doping_per_cm3": [1e+18, 1e+19, 1e+20, 1e+21], "seebeck_coefficient_microvolt_per_K": {"300 K": [476, 285, 138, 46], "600 K": [608, 412, 230, 88], "900 K": [655, 479, 288, 122]}, "seebeck_coefficient_with_scattering_by_density_of_states_microvolt_per_K": {"300 K": [398, 207, 67, 18], "600 K": [513, 318, 147, 49], "900 K": [577, 391, 207, 80]}, "seebeck_coefficient_by_axis_microvolt_per_K": {"a": {"300 K": [474, 283, 141, 51], "600 K": [614, 418, 238, 96], "900 K": [669, 489, 297, 130]}, "c": {"300 K": [484, 290, 130, 21], "600 K": [590, 392, 206, 45], "900 K": [601, 441, 247, 69]}}, "conductivity_over_relaxation_time_1e18_per_ohm_m_s": {"300 K": [0.033, 0.32, 2.9, 28], "600 K": [0.03, 0.3, 2.9, 27], "900 K": [0.029, 0.28, 2.8, 26]}, "conductivity_over_relaxation_time_by_axis_1e18_per_ohm_m_s": {"a": {"300 K": [0.037, 0.37, 3.3, 34], "600 K": [0.034, 0.34, 3.3, 34], "900 K": [0.034, 0.34, 3.3, 33]}, "c": {"300 K": [0.024, 0.24, 2.2, 14], "600 K": [0.021, 0.21, 2.0, 12], "900 K": [0.018, 0.17, 1.6, 11]}}, "undoped_seebeck_coefficient_microvolt_per_K": {"600 K": -406, "900 K": -302}, "undoped_seebeck_coefficient_with_scattering_by_density_of_states_microvolt_per_K": {"600 K": 15, "900 K": -21}, "undoped_seebeck_coefficient_by_axis_microvolt_per_K": {"a": {"600 K": -287, "900 K": -203}, "c": {"600 K": -648, "900 K": -524}}, "undoped_conductivity_over_relaxation_time_1e18_per_ohm_m_s": {"600 K": 6e-05, "900 K": 0.0065}, "undoped_conductivity_over_relaxation_time_by_axis_1e18_per_ohm_m_s": {"a": {"600 K": 6.1e-05, "900 K": 0.0068}, "c": {"600 K": 5.9e-05, "900 K": 0.0061}}, "undoped_carriers_of_each_sign_per_cm3": {"600 K": 710000000000000.0, "900 K": 8.1e+16}, "fermi_level_below_the_valence_band_top_eV": {"300 K": [-0.08, -0.01, 0.08, 0.28], "600 K": [-0.22, -0.1, 0.04, 0.26], "900 K": [-0.39, -0.21, -0.02, 0.25]}, "conductivity_mass_in_electron_masses": {"300 K": [0.86, 0.87, 0.96, 1.0], "600 K": [0.95, 0.95, 0.98, 1.1], "900 K": [1.0, 1.0, 1.0, 1.1]}, "seebeck_mass_in_electron_masses": {"300 K": [0.88, 0.9, 1.2, 1.5], "600 K": [1.2, 1.2, 1.3, 1.5], "900 K": [1.4, 1.4, 1.4, 1.5]}, "highest_power_factor_over_relaxation_time_1e10_W_per_m_K2_s": {"300 K": 7.3, "600 K": 22, "900 K": 39}, "doping_at_that_power_factor_per_cm3": {"300 K": 3e+20, "600 K": 5e+20, "900 K": 8e+20}, "seebeck_coefficient_at_that_power_factor_microvolt_per_K": {"300 K": 86, "600 K": 121, "900 K": 136}, "with_a_coefficient_of_at_least_100_microvolt_per_K": {"highest_power_factor_over_relaxation_time_1e10_W_per_m_K2_s": {"300 K": 7.1}, "doping_at_that_power_factor_per_cm3": {"300 K": 2e+20}, "seebeck_coefficient_at_that_power_factor_microvolt_per_K": {"300 K": 101}}, "gap_of_these_bands_eV": 1.23}, "structure": {"cell": {"a": 3.349, "c": 21.201}, "sites": [["Ag", "3a", 0, 0, 0], ["Co", "3b", 0, 0, 0.5], ["S", "6c", 0, 0, 0.1125]], "relaxed_in": "r²SCAN", "starting_structure": "a calculated one from the Open Quantum Materials Database"}, "ground_state": {"method": "r²SCAN", "program": "dft", "energy_above_hull_meV_per_atom": 0, "magnetic_order": "none"}, "notes_on_the_results": {"notes": ["The bands are r²SCAN's, corrected by a fit to HSE06's own levels at 62 k-points. Near the edges the fit misses a point that is left out of it by about 6 meV, on average.", "The bands have a gap of 1.23 eV, against a gap of 0.58 eV in r²SCAN with spin–orbit coupling.", "Within 0.3 eV of their top, the valence bands have maxima at the zone-boundary point k = (0, 0, 1.5) (one valley) and at the zone-boundary point k = (0, 0, 1.5) (one valley, 0.09 eV lower). Here k is in the reciprocal axes of the conventional cell. Valleys with a barrier of under 15 meV between them count as one.", "The undoped crystal's own electrons and holes change the coefficient by 10 μV/K or more up to 10¹⁸ per cm³ at 900 K, and the second set's often at heavier doping and lower temperature too. Those values hang on the gap, and on giving electrons and holes the same relaxation time.", "The undoped values hang on the gap, and the coefficient above all on the assumption that electrons and holes have the same relaxation time. At 600 K the two sets disagree even in its sign, so the bands alone don't settle it. At 600 and 900 K they hold only for a perfect crystal, since a real one's defects can outnumber so few carriers. At 600 K the coefficient can be tens of μV/K off, since the sums count no state over 18 kT from the Fermi level. At 300 K the gap is too wide for the sums to give them.", "The highest power factor is sought among the dopings of 10¹⁷ to 10²¹ per cm³ that give the coefficient the carriers' own sign, and leave the Fermi level within 0.5 eV of the gap. At 300 K its coefficient is under 100 μV/K in size, so the carriers' own conduction of heat would leave a poor thermoelectric."]}, "run_times": {"this_property": ["r²SCAN+SOC single point with band energies, 4 runs (4 atoms, 338 k-points): from 13 s (bands at 14 k-points) to 21 s (bands at 80 k-points) on 4 vCPUs, summing to 67 s.", "r²SCAN+SOC single point with band energies, 2 runs (4 atoms, 338 k-points): 11 s (bands at 128 k-points) and 13 s (bands at 217 k-points) on 16 vCPUs (AMD EPYC).", "Gaussian-process model of a hybrid's correction to the bands, 3 runs: 1 to 2 s each on 4 vCPUs (Intel Xeon), summing to 5 s.", "HSE06+SOC single point with band energies, 2 runs (4 atoms, 100 k-points, light settings): 36 s (bands at 20 k-points) and 47 s (bands at 28 k-points) on 16 vCPUs (AMD EPYC).", "BoltzTraP2, band interpolation and Boltzmann transport (4 atoms, 4 bands, 428 irreducible k-points): 8 s on 4 vCPUs (Intel Xeon).", "BoltzTraP2, band interpolation and search for valleys (4 atoms, 4 bands, 428 irreducible k-points): 7 s on 4 vCPUs (Intel Xeon).", "Together these used 34 vCPU-minutes."]}}